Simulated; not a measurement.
{"formula": "Ba5Mg", "space_group": "P4/mmm", "property": "plasma frequency and Fermi velocity", "method": {"name": "r²SCAN", "program": "The DFT code and BoltzTraP2 26.3.1", "known_error": "In our tests on 28 metals, its plasma frequencies missed the measured ones by 13% in the median and were mostly too high, most of all in the magnets Fe and FeSn, at 1.7 and 2.6 times the measured."}, "notes": ["BoltzTraP2 interpolated the bands from 396 irreducible k-points. The sums over the Fermi surface are at 300 K, without spin–orbit coupling. The plasma frequency is Drude's, unscreened. All electrons are taken to have one mean free path λ, which isn't calculated. Correlations that make electrons heavier are left out.", "These are the figures of the magnetic order that is given, and can change much with that order."], "caution": "The crystal's structure or ground state is in some doubt; see the notes after the results.", "values": {"plasma_frequency_eV": 2.04, "rms_fermi_velocity_1e5_m_per_s": 3.43, "resistivity_times_mean_free_path_1e-16_ohm_m2": 43.0, "lowest_plasma_frequency_eV": 1.48, "highest_plasma_frequency_eV": 2.27, "resistivity_times_mean_free_path_along_best_axis_1e-16_ohm_m2": 35.6, "resistivity_times_mean_free_path_along_worst_axis_1e-16_ohm_m2": 73.5}, "structure": {"cell": {"a": 4.403, "c": 18.407}, "sites": [["Ba", "1a", 0, 0, 0], ["Ba", "2g", 0, 0, 0.3845], ["Ba", "2h", 0.5, 0.5, 0.1895], ["Mg", "1d", 0.5, 0.5, 0.5]], "relaxed_in": "r²SCAN", "starting_structure": "a calculated one from the Alexandria database"}, "ground_state": {"method": "r²SCAN", "program": "dft", "energy_above_hull_meV_per_atom": 0, "magnetic_order": "ferrimagnetic", "kind_of_order_is_decided_in_this_method": false}, "notes_on_the_results": {"notes": ["The plasma frequency is 2.27 eV in the ab plane and 1.48 along c, with a root mean square of 2.04.", "The resistivity times λ is 35.6 × 10⁻¹⁶ Ω m² in the ab plane and 73.5 along c, with a harmonic mean of 43.0.", "The mean plasma frequency is 1.40 eV for the spin of the positive moments and 1.48 eV for the spin of the negative moments, which add in squares. In these sums the two spins have 0.29 and 0.52 states per eV and atom, with root-mean-square velocities of 3.96 and 3.10 × 10⁵ m/s. With one relaxation time, the current's spin polarisation is 6%, in favour of the spin of the negative moments.", "The remaining notes are on the crystal's structure and ground state.", "DFT often gives a metal weak moments that the real one lacks, so this one's may not be real."]}, "run_times": {"this_property": ["r²SCAN single point with band energies, 7 runs (6 atoms, 256 k-points, spin-polarised): from 17 s (bands at 40 k-points) to 37 s (bands at 396 k-points) on 16 vCPUs (AMD EPYC), summing to 3.4 min.", "BoltzTraP2, band interpolation and Boltzmann transport, 4 runs (6 atoms, 15 bands): from 4 s (40 irreducible k-points) to 5 s (396 irreducible k-points) on 4 vCPUs (AMD EPYC), summing to 18 s.", "Together these used 56 vCPU-minutes."]}}